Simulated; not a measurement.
{"formula": "MgZnTi2O6", "space_group": "R3", "property": "band gap under pressure", "method": {"name": "r²SCAN, from cells of slightly less and more volume with the shape and atoms relaxed, at 0 K", "program": "dft", "known_error": "In our tests of r²SCAN on nine mostly stiff crystals without moments, the gap's dE/d ln V was on average 1.0 eV from the measured one and its dE/dP 7 meV per GPa, though a soft crystal's error per GPa can be many times that."}, "notes": ["The remaining notes are on the crystal's structure and ground state.", "In a wide-gap oxide of Ti, V, Nb, Ta, Mo or W, the gap in r²SCAN is typically 0 to 15% below the measured edge of absorption, by our tests."], "caution": "Some of these results are doubtful; see the notes after them.", "structure": {"cell": {"a": 5.06, "c": 13.89}, "sites": [["Mg", "3a", 0, 0, 0], ["Zn", "3a", 0, 0, 0.2847], ["Ti", "3a", 0, 0, 0.4995], ["Ti", "3a", 0, 0, 0.7895], ["O", "9b", 0.0167, 0.6482, 0.0669], ["O", "9b", 0.0399, 0.3506, 0.5592]], "relaxed_in": "r²SCAN", "starting_structure": "a calculated one from the Materials Project"}, "values": {"gap_slope_with_pressure_meV_per_GPa": 3.1, "gap_slope_with_log_volume_eV": -0.57, "least_direct_gap_slope_with_log_volume_eV": -0.82, "hydrostatic_bulk_modulus_GPa": 183}, "ground_state": {"method": "r²SCAN", "program": "dft", "energy_above_hull_meV_per_atom": 4, "band_gap_eV": 3.69, "magnetic_order": "none"}, "notes_on_the_results": {"notes": ["With 2% less and more volume (steps of 0.02 in ln V), and the shape and atoms relaxed, the pressure changes by +3.83 and −3.50 GPa, which is a bulk modulus of 183 GPa. Each 1% of volume changes a by 0.27% and c by 0.46%.", "The r²SCAN gap changes by +11 meV when squeezed and by −12 meV when stretched, so dE/d ln V is −0.57 eV and dE/dP is 3.1 meV per GPa.", "The least direct gap changes by +16 meV when squeezed and by −17 meV when stretched, so its dE/d ln V is −0.82 eV and its dE/dP is 4.5 meV per GPa.", "A slope of under 1 eV in the volume is within the method's error, so even its sign is unsure."]}, "run_times": {"this_property": ["r²SCAN relaxation in a fixed cell, 5 runs (10 atoms, 432 k-points): from 6 s (1 step) to 15 s (5 steps) on 16 vCPUs (AMD EPYC), summing to 55 s.", "r²SCAN single point with band energies, 3 runs (10 atoms, 98 k-points): from 10 s to 11 s (both of those: bands at 45 k-points) on 4 vCPUs (AMD EPYC), summing to 31 s.", "Together these used 17 vCPU-minutes."]}}